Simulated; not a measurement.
{"formula": "LaTiSiO5", "space_group": "C2/c", "property": "altermagnetism and spin splitting", "method": {"name": "r²SCAN+U (U = 1.4 eV on Ti)", "program": "dft", "known_error": "Its classing of a given order agreed with a second analysis for all 137 antiferromagnets in our tests, so it is as sure as the calculated order and structure."}, "notes": ["The remaining notes are on the crystal's structure and ground state.", "r²SCAN+U can choose the wrong magnetic order, or give one to a crystal that really has none.", "A U can give moments to a compound with one d electron that really has none, as it does the metal SrVO₃, and VO₂, whose ions really pair."], "values": {"is_altermagnet": false, "largest_spin_moment_within_a_sphere_μB": 0.66, "best_other_order_less_best_altermagnet_meV_per_magnetic_atom": -0.6}, "structure": {"cell": {"a": 6.694, "b": 9.146, "c": 6.986, "beta": 111.29}, "sites": [["La", "4e", 0, 0.337, 0.25], ["Ti", "4a", 0, 0, 0], ["Si", "4e", 0, 0.6827, 0.25], ["O", "4e", 0, 0.0803, 0.25], ["O", "8f", 0.1101, 0.2145, 0.6234], ["O", "8f", 0.1692, 0.4257, 0.919]], "relaxed_in": "r²SCAN+U (U = 1.4 eV on Ti)", "starting_structure": "a calculated one from the Open Quantum Materials Database"}, "ground_state": {"method": "r²SCAN+U", "program": "dft", "energy_above_hull_meV_per_atom": 0, "magnetic_order": "antiferromagnetic"}, "notes_on_the_results": {"notes": ["In the calculated order, spins are opposed in all of the Ti–Ti pairs at 3.49 Å. The real crystal's pattern can be another.", "It isn't an altermagnet, since a translation takes one spin's atoms to the other's, which makes the two spins' bands the same at every k-point. Of the orders that were searched, the best altermagnet lies 0.6 meV per Ti higher. That compares the best order of each sort on the structure and k-points of the search's rougher runs, and so leaves out what each gains by relaxing."]}}